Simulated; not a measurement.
{"formula": "K4GeO4", "space_group": "P-1", "property": "band gap", "method": {"name": "HSE06, without phonons or spin–orbit coupling, but for the values that name the coupling", "program": "dft"}, "notes": ["Coordinates of k are in the reciprocal axes of the conventional cell."], "structure": {"cell": {"a": 6.319, "b": 6.419, "c": 9.308, "alpha": 72.42, "beta": 80.19, "gamma": 66.5}, "sites": [["K", "2i", 0.2175, 0.4641, 0.1254], ["K", "2i", 0.2466, 0.2701, 0.5367], ["K", "2i", 0.2504, 0.9177, 0.3474], ["K", "2i", 0.2803, 0.0023, 0.9428], ["Ge", "2i", 0.2626, 0.6579, 0.7487], ["O", "2i", 0.0435, 0.7926, 0.8767], ["O", "2i", 0.1105, 0.6693, 0.6015], ["O", "2i", 0.4337, 0.3634, 0.8398], ["O", "2i", 0.4415, 0.8268, 0.6849]], "relaxed_in": "r²SCAN", "starting_structure": "a measured one from the Crystallography Open Database"}, "values": {"band_gap_eV": 4.54, "gap_type": "indirect", "valence_top_at": "zone-boundary point k = (0.5, 0.5, 0)", "conduction_bottom_at": "Γ", "least_direct_gap_eV": 4.6, "least_direct_gap_at": "Γ", "band_gap_with_spin_orbit_eV": 4.54}, "ground_state": {"method": "r²SCAN", "program": "dft", "energy_above_hull_meV_per_atom": 0, "band_gap_eV": 3.51, "magnetic_order": "none"}, "notes_on_the_results": {"notes": ["Spin–orbit coupling doesn't change the gap in r²SCAN on this structure, and so is taken not to change HSE06's."], "on_the_method": {"known_error": "In our tests on crystals other than halides to which it gave 4 to 6 eV, HSE06 missed 14 measured band gaps by 0.4 eV on average, nearly always too narrow, and 28 edges of absorption by as much, either way."}}, "run_times": {"this_property": ["HSE06 single point with band energies (18 atoms, 18 k-points, bands at 6 k-points): 16 s on 16 vCPUs (AMD EPYC).", "r²SCAN+SOC single point with band energies (18 atoms, 32 k-points, with a search for the band edges over many further k-points): 24 s on 16 vCPUs (AMD EPYC).", "Together these used 11 vCPU-minutes.", "Of these, the runs added for a study of the band edges with spin–orbit coupling (methods run: r²SCAN+SOC) used 6.4 vCPU-minutes.", "A calculation may also rest on runs that weren't added for it."]}}